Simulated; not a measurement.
{"formula": "Sr2CoScO5", "space_group": "P2_1", "property": "magnetic ground state among collinear orders", "method": {"name": "r²SCAN+U (U = 2.3 eV on Co)", "program": "dft", "known_error": "On oxides and halides with a U in our tests, it told rightly whether a magnet has a net moment or is an antiferromagnet in 158 of 184, missed measured ordered moments by 0.3 μB on average, and gave an order to 10 of 11 that really have none. Its competing phases and elements may have used any of our builds. Put on one zero, their energies agreed within 0.13 meV per atom in nine of ten, but about one magnetic run in fifty ended in another state."}, "notes": ["The moments are spins alone, and a site's is that within a sphere whose radius is about 0.4 of its atom's shortest bond.", "A label such as O1 counts that element's sites, in the structure's order.", "In our tests on oxides, the gap in r²SCAN with a U missed measured ones by 0.5 eV on average, and was about as often too wide as too narrow.", "With a U, an order of the d orbitals can distort a crystal far more than it really does."], "caution": "Some of these results are doubtful; see the notes after them.", "structure": {"cell": {"a": 3.307, "b": 10.455, "c": 7.16, "beta": 103.15}, "sites": [["Sr", "2a", 0.1028, 0, 0.2191], ["Sr", "2a", 0.1411, 0.3681, 0.2814], ["Co", "2a", 0.4456, 0.2327, 0.9212], ["Sc", "2a", 0.218, 0.6587, 0.4202], ["O", "2a", 0.0509, 0.6444, 0.0983], ["O", "2a", 0.2837, 0.0287, 0.5736], ["O", "2a", 0.3148, 0.2898, 0.6422], ["O", "2a", 0.3584, 0.6794, 0.7076], ["O", "2a", 0.4869, 0.8918, 0.991]], "relaxed_in": "r²SCAN+U (U = 2.3 eV on Co)", "starting_structure": "a calculated one from the Alexandria database"}, "values": {"magnetic_order": "antiferromagnetic", "kind_of_order_is_decided_in_this_method": true, "net_moment_μB_per_formula_unit": 0.0, "site_moments_μB": {"Co": [2.72, -2.72], "O1": [0.06, -0.06], "O3": [0.14, -0.14], "O4": [0.04, -0.04], "O5": [0.31, -0.31]}, "list_of_orders": [{"order": "the ground state's order (spins opposed in all of the Co–Co pairs at 3.31 Å and none at 5.34 Å)", "energy_meV_per_magnetic_atom": -97}, {"order": "spins opposed in all of the Co–Co pairs at 3.31 Å and half at 5.34 Å", "energy_meV_per_magnetic_atom": -94}, {"order": "spins opposed in all of the Co–Co pairs at 3.31 Å and all at 5.34 Å", "energy_meV_per_magnetic_atom": -91}, {"order": "spins opposed in half of the Co–Co pairs at 3.31 Å and none at 5.34 Å", "energy_meV_per_magnetic_atom": -51}, {"order": "parallel spins", "energy_meV_per_magnetic_atom": 0}]}, "ground_state": {"method": "r²SCAN+U", "program": "dft", "energy_above_hull_meV_per_atom": 76}, "notes_on_the_results": {"notes": ["By their coarse meshes of k-points, the list's energies can be several meV off.", "The crystal's relaxation began in space group Cmc2_1 with 18 atoms in the primitive cell, and didn't keep that symmetry.", "Spins are opposed in all of the Co–Co pairs at 3.31 Å. The spins form alternating (100) layers, 3.2 Å apart.", "This is the lowest state found from 12 collinear starts. The list's distances and energies, per Co, are from rougher runs with fewer k-points, on the structure to which parallel spins first relaxed. With the two compared states relaxed and with the full k-points, this state lies 97 meV per Co below parallel spins. The list leaves out further states, from −49 up.", "Parallel spins gain 6.8 meV per Co by a distortion that changes the crystal's symmetry, to which an opposed order led, and the comparison allows for that.", "The electrons with a U may settle in several states, and this is the lowest that a search found in this cell. The orbitals with a U have less symmetry than the starting structure, and the atoms were free to follow."]}}